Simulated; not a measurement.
{"formula": "Sc3TiSb4", "space_group": "Cmmm", "property": "orbital make-up of the electronic states", "method": {"name": "r²SCAN, with Löwdin's projections of the states", "program": "our DFT code", "known_error": "In our tests on 61 crystals, our DFT code and VASP agreed within 0.05 eV on a centre and 1 point on a share nine times in ten, but another choice of orbitals often changes a share by 10 to 60% of itself, and typically moves a centre by 0.1 eV, or by 0.3 for an early metal's d and 0.7 for a metal's p."}, "notes": ["Our DFT code projects the states on free atoms' orbitals, made orthogonal by Löwdin's method, and our own script averages over energy, so counts and shares are approximate.", "A shell's centre is the mean energy of the middle 80% of its filled states, over all its element's atoms, and its marks are the means around their 10% and 90% points. Its count includes its share of the bonds, so a formally empty shell has one too.", "Energies are from the Fermi level, and states are counted down to −17 eV. A shell may have gaps between its marks, so its centre is a mean and needn't be a level. Weight in a distant band can pull a mark far out, and the centre too.", "Densities of states are of both spins, and are converged to about 5%, except beside narrow peaks and in dips. Those at the Fermi level are averaged over about 0.1 eV, so beside a steep edge they take in its tail.", "The rest of the states lies in shells that aren't named, such as most elements' outer s, or in no orbital, as between the atoms. Most metals' empty p shells aren't projected on, so their neighbours' counts and shares take in part of that weight.", "The d shell of Sc is wide enough to take in part of the neighbours' states, so its weight in the filled states and at the Fermi level can be too high.", "These states are calculated without spin–orbit coupling, which would split Sb 5p.", "The remaining notes are on the crystal's structure and ground state.", "r²SCAN can give a metal moments that are too large, or that the real one lacks, and can choose the wrong order."], "caution": "Some of these results are doubtful; see the notes after them.", "structure": {"cell": {"a": 8.232, "b": 11.623, "c": 4.102}, "sites": [["Sc", "2a", 0, 0, 0], ["Sc", "4f", 0.25, 0.25, 0.5], ["Ti", "2b", 0.5, 0, 0], ["Sb", "4h", 0.2583, 0, 0.5], ["Sb", "4i", 0, 0.2537, 0]], "relaxed_in": "r²SCAN", "starting_structure": "a calculated one from the Alexandria database"}, "values": {"filled_shells": {"Sc 3d": {"electrons_per_atom": 1.8, "centre_eV": -2.4, "lower_mark_eV": null, "upper_mark_eV": -0.9}, "Ti 3d": {"electrons_per_atom": 2.8, "centre_eV": -1.99, "lower_mark_eV": -4.8, "upper_mark_eV": -0.2}, "Sb 5s": {"electrons_per_atom": 1.6, "centre_eV": -9.64, "lower_mark_eV": -10.5, "upper_mark_eV": -8.3}, "Sb 5p": {"electrons_per_atom": 4.0, "centre_eV": -2.83, "lower_mark_eV": -4.4, "upper_mark_eV": -1.5}}, "states_at_the_fermi_level_per_eV_per_atom": 0.27, "shares_at_the_fermi_level_percent": {"Ti 3d": 57, "Sc 3d": 27, "Sb 5p": 12, "the rest": 4}, "states_at_the_fermi_level_per_eV_per_atom_of_its_element": {"Sc 3d": 0.19, "Ti 3d": 1.23, "Sb 5s": 0.002, "Sb 5p": 0.063}}, "ground_state": {"method": "r²SCAN", "program": "our DFT code", "energy_above_hull_meV_per_atom": 52, "magnetic_order": "antiferromagnetic"}, "notes_on_the_results": {"notes": ["Part of Sc 3d lies far down, among the s bands, which pull its lower mark down to −6.5 eV, so that isn't given as a value.", "Averaged over about 0.1 eV, the curve that gives the ranges' means has 0.449 at its own Fermi level, so the figures at the Fermi level depend much on how the states are smeared and sampled.", "Within 1.5 eV of the Fermi level the density of states, per eV and atom and averaged over about 0.1 eV, is highest (1.71) at +1.40 eV. Within 1.5 eV of the Fermi level it is lowest (0.17) at −0.60 eV."]}, "run_times": {"this_property": ["Our DFT code, r²SCAN single point with density of states, 2 runs (16 atoms, 800-point k-mesh for the density of states, spin-polarised): 2.1 min (135 k-points) and 3.1 min (416 k-points) on 16 vCPUs (AMD EPYC)."]}}